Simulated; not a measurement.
{"formula": "BaB6", "space_group": "Pm-3m", "property": "the band gap in LAK, TASK, mTASK or HLE17, semilocal stand-ins for a hybrid", "method": {"name": "a meta-GGA made for gaps, starting from the crystal as relaxed in r²SCAN", "program": "VASP 6.6.1", "settings": {"functional": "TASK"}, "run_in": "TASK", "in_general": "Each meta-GGA is self-consistent on the ground state's structure and magnetic order, without spin–orbit coupling. In our tests against measured gaps, mean errors for s–p semiconductors and wide-gap insulators were: TASK +0.1 and −0.5 eV, mTASK +0.4 and +0.5, LAK −0.2 and −2.4, HLE17 −0.3 and −1.7, and r²SCAN −0.6 and −2.5. All were low for oxides with empty d shells, and TASK averaged −0.7 in oxides and fluorides. VASP gives the levels, and our own scripts find the band edges. Any check in GPAW calls Libxc through a wrapper of our own for LAK and HLE17, and makes some of its PAW files afresh."}, "structure": {"cell": {"a": 4.268}, "sites": [["Ba", "1a", 0, 0, 0], ["B", "6f", 0.2058, 0.5, 0.5]], "relaxed_in": "r²SCAN", "starting_structure": "a measured one from the Crystallography Open Database"}, "values": {"band_gap_in_TASK_in_eV": 0.27, "excess_of_the_least_direct_gap_over_the_band_gap_in_TASK_in_eV": 0}, "notes_on_the_results": {"notes": ["Band gap in TASK, by VASP, on the structure that r²SCAN gave: 0.27 eV, direct, at X.", "Band gap in r²SCAN itself, by our DFT code in the ground state: none, or under 0.05 eV, as the valence and conduction bands touch or nearly do. Both edges are at X. The bands cross or nearly do, for instance at X."]}, "run_times": {"this_calculation": ["VASP, TASK ground state and band-edge search (7 atoms, 256 k-points): 37 s on 16 vCPUs (AMD EPYC)."]}}